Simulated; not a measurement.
{"formula": "ZnBe3Se4", "space_group": "P-43m", "property": "spin–orbit splittings at the band edges", "method": {"name": "r²SCAN with spin–orbit coupling", "program": "dft", "known_error": "In our tests on 11 semiconductors with no atom heavier than tellurium, r²SCAN's split-off energies were typically 5% under the measured ones (in Carrier and Wei, arXiv:cond-mat/0403409), while its gaps are usually too narrow, and its spin splittings have had only one test against measurement (Sakano et al., arXiv:1205.3005)."}, "notes": ["The bands, and so the gap, were made self-consistent with spin–orbit coupling, with no atom moved.", "The remaining notes are on the crystal's structure and ground state.", "The gap in r²SCAN is typically 20 to 30% too narrow, by our tests."], "structure": {"cell": {"a": 5.294}, "sites": [["Zn", "1a", 0, 0, 0], ["Be", "3c", 0, 0.5, 0.5], ["Se", "4e", 0.2618, 0.2618, 0.2618]], "relaxed_in": "r²SCAN", "starting_structure": "a calculated one, made by putting other elements into a structure from the Materials Project or the Crystallography Open Database and relaxing it with the learned potential PET-OMat"}, "values": {"r²SCAN_gap_without_the_coupling_eV": 3.17, "r²SCAN_gap_with_the_coupling_eV": 3.03, "valence_top_at": "Γ", "conduction_bottom_at": "Γ", "valence_split_off_energy_eV": 0.4, "valence_spin_splitting_meV": 0, "conduction_split_off_energy_eV": 0.006, "conduction_spin_splitting_meV": 0, "conduction_spin_splitting_coefficient_α_eV_Å": "under 0.05"}, "ground_state": {"method": "r²SCAN", "program": "dft", "energy_above_hull_meV_per_atom": 25, "magnetic_order": "none"}, "notes_on_the_results": {"notes": ["Without the coupling, the valence edge at Γ is a threefold level. With it, the edge there is fourfold, counting spins, and a twofold level lies 404 meV lower, which is the split-off energy.", "Without the coupling, the conduction edge at Γ is a threefold level. With it, the edge there is twofold, counting spins, and a fourfold level lies 6.5 meV higher, which is the split-off energy.", "Spins at the valence edge: the band's two branches lie within 1 meV of each other. At Γ the level is fourfold, or nearly, so no one Rashba coefficient describes it.", "Spins at the conduction edge: the band's two branches lie within 1 meV of each other. Near Γ they have no splitting that is linear in k, or one with a coefficient under 0.05 eV Å."]}, "run_times": {"this_property": ["r²SCAN+SOC single point with band energies (8 atoms, 54 k-points, with a search for the band edges): 25 s on 16 vCPUs (AMD EPYC)."]}}